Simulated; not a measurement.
{"material": "YPd₃ on InAlAs₂(001)", "family": "metallic compounds on III–V and II–VI semiconductors", "design": {"semiconductor": "InAlAs2", "face": "(001)", "contact": "YPd3"}, "name": "YPd₃ on InAlAs₂(001)", "semiconductor": "InAlAs2", "semiconductor_face": "(001)", "contact": "YPd3", "contact_structure": "relaxed from COD 1522384", "contact_space_group": "Pm-3m", "spin": "none, so any magnetic order is left out", "terminating_element": null, "segregated_element": null, "method": "Periodic cells of alternating semiconductor and contact, each with two interfaces and its own orientation of the contact, which takes the strain. The learned potential PET-MAD chose each cell's endings and arrangement. Our DFT code then relaxed all but the semiconductor's middle in r²SCAN (PAW, 480 eV). A barrier joins r²SCAN's Fermi level to the bulk's HSE06 band edges through the electrostatic potential in that middle, with spin–orbit coupling in the valence edge. It and the interface energy are means of the cell's two interfaces. The interface energy is against the bulk semiconductor and the strained contact, whose strain energy is the learned potential's, at the chemical potentials given, which are in the middle of any range that is left free, and against the pure element for any added atoms. That with no reservoir has each cell at the potentials that favour it least, of those that the two crystals allow with the difference between the two mixed elements held as given. A relaxation has settled once its forces are under 0.12 eV/Å and the next step promises under 0.03 eV, or once they are under 0.35 eV/Å and two steps have gained under 0.03 eV.", "check_against_measurements": {"summary": "This method failed its comparison with measurements on such contacts. Against 47 published barriers of cleanly laid contacts on III–V crystals, nearly all pure metals and two on an antimony-covered face, it was 0.30 eV off (root mean square), and 0.19 eV too low on average. The difference between two contacts on one crystal was 0.22 eV off, which is worse than the 0.17 eV of predicting none, though the difference between two semiconductors under one metal did beat that. These compounds, the ordered alloys and interface energies are unchecked. So these values are this method's, and aren't known to be a real contact's.", "properties": {}}, "notes": ["arsenic's chemical potential is against its layers as r²SCAN relaxed them, which lie much further apart than in grey arsenic", "every interface is clean and at 0 K; the search lets the outer 3 to 4 Å of each crystal mix, which for a reactive metal can take up most or all of the contact, as that may be only 11 Å thick", "the search is short and can miss the lowest arrangement, and the barriers have no image lowering or band bending", "the k-mesh is shifted to leave out the zone's centre, so states at a band's very edge aren't sampled; a negative barrier means that the Fermi level lies in the band, and its size is rough", "VASP supplied the band edges' small steps from the k-mesh to the true extrema, and the spin–orbit shift", "the two mixed elements' chemical potentials differ as the energies of formation of InAs and AlAs do, or as nearly as the contact allows", "InAlAs₂ is an ordered crystal, which stands for the alloy with equal parts"], "caution": "Some of these results are doubtful; see the notes after them.", "electron_barrier_eV": 0.54, "hole_barrier_eV": 0.82, "hse06_band_gap_eV": 1.36, "interface_energy_J_per_m2": 0.43, "interface_energy_with_no_reservoir_J_per_m2": 1.1, "values_are": "means over the cells", "cells_without_a_result": 0, "barrier_standard_error_eV": 0.17, "barrier_standard_error_is": "from the difference between a cell's two interfaces", "chemical_potentials_against_the_elements_eV": {"In": -0.37, "Al": -0.85, "As": -0.37, "Y": -1.81, "Pd": -0.6}, "cells": [{"contact_face": "(100)", "contact_strains_percent": [1.5, 1.5], "area_angstrom2": 69.1, "formula": "Al16As33In14Pd39Y16", "electron_barrier_eV": 0.54, "hole_barrier_eV": 0.82, "interface_energy_J_per_m2": 0.46, "rough_electron_barriers_at_the_semiconductors_upper_and_lower_faces_from_the_field_in_its_middle_eV": [0.94, 0.14], "k_mesh": [4, 4, 1], "largest_force_eV_per_angstrom": 0.092, "relaxation_settled": true, "thickest_mixed_layer_angstrom": 1.1, "contact_atoms": 55, "contact_atoms_over_3.6_angstrom_from_the_semiconductors": 35, "structure_from_the_learned_potential": {"lattice_angstrom": [[8.311, 0.0, 0.0], [0.0, 8.311, 0.0], [3.189, 2.061, 37.214]], "species": ["Pd", "Pd", "Pd", "Pd", "Pd", "Pd", "Pd", "Pd", "Y", "Y", "Y", "Y", "Pd", "Pd", "Pd", "Pd", "As", "As", "As", "As", "In", "In", "Al", "Al", "Al", "Al", "As", "As", "As", "As", "In", "In", "In", "In", "As", "As", "As", "As", "Al", "Al", "Al", "Al", "As", "As", "As", "As", "In", "In", "In", "In", "As", "As", "As", "As", "Al", "Al", "Al", "Al", "As", "As", "As", "As", "In", "In", "In", "In", "As", "As", "As", "As", "Al", "Al", "Al", "Al", "As", "As", "As", "As", "Y", "Y", "Y", "Y", "Pd", "Pd", "Pd", "As", "Pd", "Pd", "Pd", "Pd", "Pd", "Pd", "Pd", "Pd", "Y", "Pd", "Y", "Pd", "Y", "Pd", "Y", "Pd", "Pd", "Pd", "Pd", "Pd", "Pd", "Pd", "Pd", "Pd", "Y", "Pd", "Y", "Pd", "Y", "Pd", "Y", "Pd"], "cartesian_positions_angstrom": [[4.022, 6.234, -13.148], [-0.136, 2.078, -13.147], [4.24, 2.08, -13.151], [8.396, 6.236, -13.153], [6.209, 8.419, -13.14], [2.054, 4.263, -13.14], [2.053, -0.107, -13.139], [6.208, 4.048, -13.138], [4.135, -0.006, -11.055], [8.29, 8.315, -11.054], [4.134, 4.16, -11.054], [8.291, 4.15, -11.055], [2.046, 6.231, -11.052], [6.201, 2.076, -11.05], [2.055, 2.078, -11.626], [6.212, 6.233, -11.625], [4.729, 2.081, -8.688], [3.588, 6.237, -8.686], [0.574, 6.236, -8.688], [7.744, 2.081, -8.686], [6.235, 6.238, -9.069], [2.078, 2.082, -9.07], [0.008, 0.006, -7.289], [0.007, 4.158, -7.287], [4.163, 8.314, -7.286], [4.164, 4.162, -7.289], [6.242, -0.048, -5.928], [6.241, 4.204, -5.928], [2.085, 0.048, -5.928], [2.086, 4.108, -5.928], [6.233, 6.233, -4.298], [6.233, 2.078, -4.298], [2.078, 6.233, -4.298], [2.078, 2.078, -4.298], [0.0, 6.233, -2.695], [0.0, 2.078, -2.695], [4.156, 6.233, -2.695], [4.156, 2.078, -2.695], [0.0, 0.0, -1.348], [0.0, 4.156, -1.348], [4.156, 8.311, -1.348], [4.156, 4.156, -1.348], [6.233, 0.0, 0.0], [6.233, 4.156, 0.0], [2.078, 0.0, 0.0], [2.078, 4.156, 0.0], [6.233, 6.233, 1.603], [6.233, 2.078, 1.603], [2.078, 6.233, 1.603], [2.078, 2.078, 1.603], [0.0, 6.233, 3.206], [0.0, 2.078, 3.206], [4.156, 6.233, 3.206], [4.156, 2.078, 3.206], [0.0, 0.0, 4.554], [0.0, 4.156, 4.554], [4.156, 8.311, 4.554], [4.156, 4.156, 4.554], [6.238, -0.006, 5.896], [6.233, 4.15, 5.898], [2.074, -0.005, 5.902], [2.074, 4.15, 5.902], [6.239, 2.07, 7.509], [6.239, 6.229, 7.509], [2.063, 2.071, 7.516], [2.064, 6.228, 7.516], [4.155, 2.058, 9.096], [4.155, 6.228, 9.096], [8.3, 2.077, 9.135], [8.3, 6.215, 9.135], [4.209, 4.142, 10.441], [4.156, 8.298, 10.462], [8.312, 8.301, 10.485], [0.101, 4.146, 10.526], [2.048, -0.011, 11.858], [2.179, 4.139, 11.867], [6.183, 8.296, 11.863], [6.264, 4.138, 11.868], [3.216, 6.217, 13.654], [3.22, 2.064, 13.657], [7.306, 6.26, 13.683], [7.306, 2.019, 13.684], [1.089, 8.298, 14.136], [5.258, 4.144, 14.146], [5.235, 8.298, 14.17], [1.015, 4.142, 14.725], [3.202, 4.143, 15.929], [5.254, 2.066, 15.957], [3.193, -0.012, 15.951], [7.348, -0.012, 15.956], [5.252, 6.22, 15.957], [1.092, 2.008, 15.97], [1.09, 6.275, 15.972], [7.241, 4.142, 16.047], [3.176, 6.227, 17.999], [5.252, -0.012, 18.002], [3.175, 2.056, 17.999], [5.214, 4.143, 18.01], [7.31, 6.238, 18.018], [1.101, -0.013, 17.996], [7.312, 2.045, 18.018], [1.091, 4.143, 18.015], [3.151, -0.013, 20.018], [5.238, 6.203, 20.023], [3.169, 4.143, 20.017], [5.238, 2.081, 20.022], [7.339, -0.013, 20.028], [1.089, 6.235, 20.013], [7.301, 4.142, 20.014], [1.089, 2.048, 20.014], [3.161, 6.218, 22.022], [5.242, -0.014, 21.975], [3.162, 2.063, 22.021], [5.239, 4.142, 22.125], [7.321, 6.216, 22.022], [1.085, -0.014, 22.125], [7.319, 2.065, 22.022], [1.084, 4.142, 21.972]]}, "structure_relaxed_in_r2scan": {"lattice_angstrom": [[8.311, 0.0, 0.0], [0.0, 8.311, 0.0], [3.167, 2.069, 37.175]], "species": ["Pd", "Pd", "Pd", "Pd", "Pd", "Pd", "Pd", "Pd", "Y", "Y", "Y", "Y", "Pd", "Pd", "Pd", "Pd", "As", "As", "As", "As", "In", "In", "Al", "Al", "Al", "Al", "As", "As", "As", "As", "In", "In", "In", "In", "As", "As", "As", "As", "Al", "Al", "Al", "Al", "As", "As", "As", "As", "In", "In", "In", "In", "As", "As", "As", "As", "Al", "Al", "Al", "Al", "As", "As", "As", "As", "In", "In", "In", "In", "As", "As", "As", "As", "Al", "Al", "Al", "Al", "As", "As", "As", "As", "Y", "Y", "Y", "Y", "Pd", "Pd", "Pd", "As", "Pd", "Pd", "Pd", "Pd", "Pd", "Pd", "Pd", "Pd", "Y", "Pd", "Y", "Pd", "Y", "Pd", "Y", "Pd", "Pd", "Pd", "Pd", "Pd", "Pd", "Pd", "Pd", "Pd", "Y", "Pd", "Y", "Pd", "Y", "Pd", "Y", "Pd"], "cartesian_positions_angstrom": [[3.975, 6.234, -13.148], [-0.176, 2.078, -13.156], [4.316, 2.078, -13.156], [8.473, 6.234, -13.15], [6.225, 8.46, -13.138], [2.069, 4.298, -13.137], [2.069, -0.142, -13.136], [6.225, 4.007, -13.138], [4.148, 0.001, -11.101], [8.305, 8.313, -11.103], [4.147, 4.155, -11.102], [8.305, 4.154, -11.103], [2.07, 6.234, -10.832], [6.226, 2.078, -10.834], [2.071, 2.078, -11.792], [6.225, 6.234, -11.8], [4.665, 2.078, -8.68], [3.638, 6.233, -8.68], [0.514, 6.234, -8.682], [7.788, 2.078, -8.679], [6.231, 6.231, -9.285], [2.071, 2.076, -9.278], [-0.001, 0.0, -7.299], [-0.001, 4.156, -7.299], [4.154, 8.311, -7.298], [4.154, 4.156, -7.298], [6.232, -0.034, -5.921], [6.232, 4.191, -5.921], [2.076, 0.035, -5.921], [2.076, 4.122, -5.921], [6.233, 6.233, -4.298], [6.233, 2.078, -4.298], [2.078, 6.233, -4.298], [2.078, 2.078, -4.298], [0.0, 6.233, -2.695], [0.0, 2.078, -2.695], [4.156, 6.233, -2.695], [4.156, 2.078, -2.695], [0.0, 0.0, -1.348], [0.0, 4.156, -1.348], [4.156, 8.311, -1.348], [4.156, 4.156, -1.348], [6.233, 0.0, 0.0], [6.233, 4.156, 0.0], [2.078, 0.0, 0.0], [2.078, 4.156, 0.0], [6.233, 6.233, 1.603], [6.233, 2.078, 1.603], [2.078, 6.233, 1.603], [2.078, 2.078, 1.603], [0.0, 6.233, 3.206], [0.0, 2.078, 3.206], [4.156, 6.233, 3.206], [4.156, 2.078, 3.206], [0.0, 0.0, 4.554], [0.0, 4.156, 4.554], [4.156, 8.311, 4.554], [4.156, 4.156, 4.554], [6.239, -0.002, 5.9], [6.235, 4.154, 5.906], [2.076, -0.002, 5.905], [2.078, 4.154, 5.909], [6.246, 2.072, 7.518], [6.246, 6.235, 7.518], [2.072, 2.073, 7.525], [2.072, 6.233, 7.525], [4.164, 2.061, 9.102], [4.164, 6.242, 9.102], [8.311, 2.088, 9.136], [8.311, 6.216, 9.137], [4.193, 4.151, 10.447], [4.205, 8.307, 10.491], [8.355, 8.307, 10.485], [0.09, 4.152, 10.54], [2.093, -0.006, 11.851], [2.162, 4.15, 11.876], [6.259, 8.305, 11.856], [6.242, 4.15, 11.861], [3.167, 6.21, 13.711], [3.167, 2.088, 13.711], [7.281, 6.248, 13.737], [7.281, 2.049, 13.737], [1.072, 8.304, 14.089], [5.246, 4.148, 14.115], [5.208, 8.304, 14.104], [1.048, 4.148, 14.828], [3.242, 4.148, 15.954], [5.238, 2.058, 15.933], [3.189, -0.008, 15.929], [7.315, -0.008, 15.929], [5.238, 6.238, 15.933], [1.09, 1.984, 15.966], [1.09, 6.311, 15.965], [7.225, 4.148, 16.019], [3.175, 6.241, 18.013], [5.247, -0.008, 17.951], [3.175, 2.054, 18.013], [5.221, 4.147, 17.976], [7.303, 6.244, 18.026], [1.088, -0.008, 17.964], [7.303, 2.051, 18.026], [1.091, 4.147, 18.024], [3.145, -0.009, 19.999], [5.236, 6.214, 20.003], [3.184, 4.147, 19.997], [5.236, 2.08, 20.003], [7.325, -0.009, 20.01], [1.082, 6.257, 19.997], [7.283, 4.147, 20.001], [1.082, 2.037, 19.997], [3.158, 6.227, 21.974], [5.232, -0.009, 21.953], [3.158, 2.066, 21.974], [5.236, 4.147, 22.144], [7.312, 6.226, 21.979], [1.077, -0.009, 22.151], [7.312, 2.068, 21.979], [1.082, 4.147, 21.92]]}}, {"contact_face": "(100)", "contact_strains_percent": [1.5, 1.5], "area_angstrom2": 86.3, "formula": "Al20As44In20Pd44Y17", "electron_barrier_eV": 0.51, "hole_barrier_eV": 0.85, "interface_energy_J_per_m2": 0.38, "rough_electron_barriers_at_the_semiconductors_upper_and_lower_faces_from_the_field_in_its_middle_eV": [0.24, 0.78], "k_mesh": [4, 4, 1], "largest_force_eV_per_angstrom": 0.093, "relaxation_settled": true, "thickest_mixed_layer_angstrom": 5.0, "contact_atoms": 61, "contact_atoms_over_3.6_angstrom_from_the_semiconductors": 26, "structure_from_the_learned_potential": {"lattice_angstrom": [[4.156, 8.311, 0.0], [-8.311, 4.156, 0.0], [2.502, 2.677, 36.842]], "species": ["Pd", "Pd", "Pd", "Pd", "Y", "Y", "Y", "Y", "Y", "As", "Pd", "As", "As", "Pd", "As", "Pd", "As", "Pd", "Pd", "In", "In", "In", "In", "Y", "In", "As", "As", "As", "As", "As", "Al", "Al", "Al", "Al", "Al", "As", "As", "As", "As", "As", "In", "In", "In", "In", "In", "As", "As", "As", "As", "As", "Al", "Al", "Al", "Al", "Al", "As", "As", "As", "As", "As", "In", "In", "In", "In", "In", "As", "As", "As", "As", "As", "Al", "Al", "Al", "Al", "Al", "As", "As", "As", "As", "As", "In", "In", "In", "In", "In", "As", "As", "As", "As", "As", "Al", "Al", "Al", "Y", "Al", "Al", "Pd", "Pd", "Pd", "Pd", "As", "Pd", "As", "As", "As", "Y", "Y", "Y", "Pd", "Y", "Y", "Pd", "Pd", "Pd", "Pd", "Pd", "Pd", "Pd", "Pd", "Pd", "Pd", "Pd", "Pd", "Pd", "Pd", "Y", "Y", "Y", "Y", "Y", "Pd", "Pd", "Pd", "Pd", "Pd", "Pd", "Pd", "Pd", "Pd", "Pd", "Pd", "Pd", "Pd", "Pd", "Pd"], "cartesian_positions_angstrom": [[-0.699, 10.39, -14.625], [-3.854, 7.889, -14.568], [-7.274, 5.346, -14.472], [-1.39, 4.578, -14.408], [-3.677, 10.752, -14.288], [-0.891, 7.442, -14.275], [-1.896, 1.682, -14.219], [1.508, 4.2, -14.215], [-4.3, 5.016, -14.193], [1.886, 7.051, -13.376], [-2.217, 8.988, -12.219], [-0.14, 10.282, -12.319], [-4.496, 8.102, -12.248], [-0.514, 0.299, -12.142], [-6.955, 6.111, -12.176], [-6.09, 3.636, -12.202], [-2.017, 4.427, -12.004], [0.2, 5.68, -11.956], [-4.292, 5.738, -11.376], [-2.015, 2.026, -10.513], [-1.948, 6.906, -10.499], [2.018, 7.266, -10.477], [-2.057, 10.224, -9.895], [-6.337, 8.08, -10.071], [-6.317, 4.793, -9.71], [0.046, 6.266, -8.759], [-4.401, 10.282, -8.702], [-4.11, 6.29, -8.718], [-0.035, 2.166, -8.639], [-3.957, 2.056, -8.575], [-4.127, 4.183, -7.294], [-4.174, 8.293, -7.23], [-0.039, -0.026, -7.297], [-0.015, 4.197, -7.225], [0.067, 8.298, -7.258], [-6.236, 4.147, -5.956], [-6.248, 8.31, -5.892], [2.096, 8.302, -5.884], [-2.079, 4.179, -5.906], [-2.06, 8.308, -5.94], [-2.078, 10.389, -4.298], [-6.233, 6.233, -4.298], [2.078, 6.233, -4.298], [-2.078, 2.078, -4.298], [-2.078, 6.233, -4.298], [-4.156, 2.078, -2.695], [-4.156, 6.233, -2.695], [-4.156, 10.389, -2.695], [0.0, 2.078, -2.695], [0.0, 6.233, -2.695], [-4.156, 4.156, -1.348], [-4.156, 8.311, -1.348], [0.0, 0.0, -1.348], [0.0, 4.156, -1.348], [0.0, 8.311, -1.348], [-6.233, 4.156, 0.0], [-6.233, 8.311, 0.0], [2.078, 8.311, 0.0], [-2.078, 4.156, 0.0], [-2.078, 8.311, 0.0], [-2.078, 10.389, 1.603], [-6.233, 6.233, 1.603], [2.078, 6.233, 1.603], [-2.078, 2.078, 1.603], [-2.078, 6.233, 1.603], [-4.156, 2.078, 3.206], [-4.156, 6.233, 3.206], [-4.156, 10.389, 3.206], [0.0, 2.078, 3.206], [0.0, 6.233, 3.206], [-4.156, 4.156, 4.554], [-4.156, 8.311, 4.554], [0.0, 0.0, 4.554], [0.0, 4.156, 4.554], [0.0, 8.311, 4.554], [-6.236, 4.136, 5.924], [-6.252, 8.352, 5.912], [2.089, 8.374, 5.926], [-2.074, 4.124, 5.912], [-2.073, 8.267, 5.912], [-6.19, 6.25, 7.455], [-2.043, 10.35, 7.498], [1.95, 6.304, 7.493], [-2.093, 6.175, 7.506], [-2.012, 2.114, 7.59], [-4.214, 10.169, 8.974], [-4.173, 6.076, 9.104], [-0.103, 6.397, 9.161], [-0.035, 10.316, 9.296], [0.271, 2.24, 9.336], [-4.254, 8.152, 10.438], [0.28, 4.418, 10.614], [-4.238, 4.154, 10.687], [-1.894, 1.633, 10.864], [-0.838, 8.179, 10.877], [-4.206, 11.272, 11.134], [-7.518, 5.205, 11.75], [2.349, 5.391, 11.96], [-2.805, 9.181, 12.123], [-3.298, 6.436, 12.194], [-2.117, 4.088, 12.176], [-0.498, 6.072, 12.364], [-5.98, 3.161, 12.267], [1.439, 7.742, 12.321], [-5.832, 7.116, 12.268], [-4.337, 11.067, 14.318], [0.636, 4.244, 14.372], [-5.175, 5.144, 14.341], [-4.707, 8.108, 14.373], [-1.81, 7.693, 14.443], [-2.69, 1.845, 14.423], [0.187, 1.434, 14.509], [-2.266, 4.796, 14.555], [-1.431, 10.559, 14.566], [1.036, 7.189, 14.654], [-1.022, 3.085, 16.446], [-3.529, 6.437, 16.428], [2.34, 5.526, 16.406], [-0.194, 8.928, 16.476], [-6.851, 3.935, 16.438], [-6.395, 6.832, 16.401], [-0.611, 5.973, 16.482], [-3.133, 9.325, 16.4], [2.733, 8.494, 16.442], [-3.928, 3.52, 16.445], [0.659, 4.34, 18.468], [-1.864, 7.662, 18.479], [-4.354, 10.956, 18.453], [-2.673, 1.841, 18.471], [-5.18, 5.177, 18.453], [0.224, 1.436, 18.462], [-2.261, 4.759, 18.479], [-4.765, 8.081, 18.463], [1.072, 7.228, 18.447], [-1.457, 10.559, 18.455], [-0.984, 3.066, 20.485], [-3.558, 6.433, 20.462], [2.313, 5.581, 20.524], [-0.139, 8.88, 20.478], [-6.877, 3.928, 20.44], [-6.458, 6.832, 20.493], [-0.577, 6.021, 20.507], [-3.099, 9.32, 20.513], [2.746, 8.475, 20.482], [-3.943, 3.486, 20.421]]}, "structure_relaxed_in_r2scan": {"lattice_angstrom": [[4.156, 8.311, 0.0], [-8.311, 4.156, 0.0], [2.49, 2.692, 36.803]], "species": ["Pd", "Pd", "Pd", "Pd", "Y", "Y", "Y", "Y", "Y", "As", "Pd", "As", "As", "Pd", "As", "Pd", "As", "Pd", "Pd", "In", "In", "In", "In", "Y", "In", "As", "As", "As", "As", "As", "Al", "Al", "Al", "Al", "Al", "As", "As", "As", "As", "As", "In", "In", "In", "In", "In", "As", "As", "As", "As", "As", "Al", "Al", "Al", "Al", "Al", "As", "As", "As", "As", "As", "In", "In", "In", "In", "In", "As", "As", "As", "As", "As", "Al", "Al", "Al", "Al", "Al", "As", "As", "As", "As", "As", "In", "In", "In", "In", "In", "As", "As", "As", "As", "As", "Al", "Al", "Al", "Y", "Al", "Al", "Pd", "Pd", "Pd", "Pd", "As", "Pd", "As", "As", "As", "Y", "Y", "Y", "Pd", "Y", "Y", "Pd", "Pd", "Pd", "Pd", "Pd", "Pd", "Pd", "Pd", "Pd", "Pd", "Pd", "Pd", "Pd", "Pd", "Y", "Y", "Y", "Y", "Y", "Pd", "Pd", "Pd", "Pd", "Pd", "Pd", "Pd", "Pd", "Pd", "Pd", "Pd", "Pd", "Pd", "Pd", "Pd"], "cartesian_positions_angstrom": [[-0.663, 10.435, -14.588], [-3.834, 7.844, -14.345], [-7.27, 5.329, -14.434], [-1.424, 4.529, -14.391], [-3.545, 10.777, -14.215], [-0.964, 7.4, -14.13], [-1.88, 1.691, -14.05], [1.467, 4.209, -14.178], [-4.328, 4.978, -14.288], [1.89, 7.083, -15.002], [-2.325, 8.696, -11.907], [-0.252, 9.853, -12.31], [-4.699, 8.943, -12.212], [-0.304, 0.508, -11.961], [-6.662, 6.2, -12.248], [-5.932, 3.594, -12.211], [-2.363, 4.386, -12.054], [-0.117, 5.409, -11.979], [-4.124, 6.432, -11.785], [-2.051, 2.032, -10.525], [-1.873, 6.634, -10.214], [1.863, 7.138, -11.862], [-2.102, 10.403, -9.839], [-6.43, 8.435, -10.028], [-6.2, 5.008, -9.828], [0.178, 6.2, -8.594], [-4.448, 10.319, -8.652], [-4.115, 6.3, -8.642], [-0.008, 2.131, -8.638], [-3.951, 2.022, -8.564], [-4.132, 4.154, -7.283], [-4.147, 8.359, -7.199], [-0.053, -0.049, -7.296], [-0.068, 4.191, -7.169], [0.092, 8.262, -7.23], [-6.248, 4.147, -5.951], [-6.252, 8.302, -5.878], [2.113, 8.309, -5.848], [-2.121, 4.157, -5.857], [-2.033, 8.306, -5.908], [-2.078, 10.389, -4.298], [-6.233, 6.233, -4.298], [2.078, 6.233, -4.298], [-2.078, 2.078, -4.298], [-2.078, 6.233, -4.298], [-4.156, 2.078, -2.695], [-4.156, 6.233, -2.695], [-4.156, 10.389, -2.695], [0.0, 2.078, -2.695], [0.0, 6.233, -2.695], [-4.156, 4.156, -1.348], [-4.156, 8.311, -1.348], [0.0, 0.0, -1.348], [0.0, 4.156, -1.348], [0.0, 8.311, -1.348], [-6.233, 4.156, 0.0], [-6.233, 8.311, 0.0], [2.078, 8.311, 0.0], [-2.078, 4.156, 0.0], [-2.078, 8.311, 0.0], [-2.078, 10.389, 1.603], [-6.233, 6.233, 1.603], [2.078, 6.233, 1.603], [-2.078, 2.078, 1.603], [-2.078, 6.233, 1.603], [-4.156, 2.078, 3.206], [-4.156, 6.233, 3.206], [-4.156, 10.389, 3.206], [0.0, 2.078, 3.206], [0.0, 6.233, 3.206], [-4.156, 4.156, 4.554], [-4.156, 8.311, 4.554], [0.0, 0.0, 4.554], [0.0, 4.156, 4.554], [0.0, 8.311, 4.554], [-6.235, 4.138, 5.914], [-6.249, 8.341, 5.899], [2.094, 8.368, 5.925], [-2.074, 4.115, 5.909], [-2.071, 8.273, 5.9], [-6.173, 6.246, 7.46], [-2.046, 10.352, 7.495], [1.963, 6.287, 7.494], [-2.107, 6.177, 7.5], [-1.993, 2.106, 7.601], [-4.203, 10.127, 8.955], [-4.176, 6.075, 9.118], [-0.102, 6.421, 9.121], [-0.014, 10.312, 9.287], [0.265, 2.309, 9.314], [-4.194, 8.135, 10.486], [0.286, 4.477, 10.598], [-4.219, 4.148, 10.686], [-1.861, 1.656, 10.906], [-0.769, 8.23, 10.798], [-4.196, 11.241, 11.098], [-7.406, 5.182, 11.534], [2.358, 5.371, 11.964], [-2.698, 9.185, 12.111], [-3.336, 6.441, 12.305], [-2.108, 4.099, 12.15], [-0.546, 6.096, 12.358], [-5.995, 3.204, 12.242], [1.467, 7.708, 12.271], [-5.871, 7.101, 12.283], [-4.336, 11.04, 14.333], [0.627, 4.294, 14.398], [-5.179, 5.169, 14.39], [-4.729, 8.119, 14.369], [-1.846, 7.711, 14.464], [-2.709, 1.847, 14.429], [0.188, 1.446, 14.376], [-2.279, 4.824, 14.515], [-1.432, 10.568, 14.503], [1.028, 7.207, 14.602], [-1.03, 3.094, 16.404], [-3.54, 6.45, 16.426], [2.335, 5.559, 16.391], [-0.2, 8.944, 16.447], [-6.86, 3.94, 16.406], [-6.419, 6.836, 16.4], [-0.618, 6.0, 16.466], [-3.136, 9.348, 16.4], [2.737, 8.512, 16.402], [-3.93, 3.526, 16.411], [0.653, 4.372, 18.427], [-1.858, 7.683, 18.461], [-4.36, 10.967, 18.429], [-2.697, 1.871, 18.437], [-5.172, 5.168, 18.424], [0.225, 1.445, 18.389], [-2.271, 4.76, 18.469], [-4.778, 8.09, 18.464], [1.074, 7.276, 18.444], [-1.46, 10.583, 18.451], [-1.037, 3.141, 20.443], [-3.56, 6.438, 20.418], [2.305, 5.584, 20.519], [-0.164, 8.933, 20.5], [-6.813, 3.879, 20.442], [-6.409, 6.888, 20.447], [-0.56, 6.012, 20.461], [-3.107, 9.352, 20.502], [2.684, 8.469, 20.438], [-3.961, 3.472, 20.47]]}}, {"contact_face": "(110)", "contact_strains_percent": [1.5, -4.3], "area_angstrom2": 69.1, "formula": "Al15As32In16Pd38Y16", "electron_barrier_eV": 0.57, "hole_barrier_eV": 0.79, "interface_energy_J_per_m2": 0.43, "rough_electron_barriers_at_the_semiconductors_upper_and_lower_faces_from_the_field_in_its_middle_eV": [0.74, 0.41], "k_mesh": [4, 2, 1], "largest_force_eV_per_angstrom": 0.048, "relaxation_settled": true, "thickest_mixed_layer_angstrom": 1.1, "contact_atoms": 54, "contact_atoms_over_3.6_angstrom_from_the_semiconductors": 35, "structure_from_the_learned_potential": {"lattice_angstrom": [[4.156, 4.156, 0.0], [-8.311, 8.311, 0.0], [-1.928, 5.281, 37.306]], "species": ["Y", "Y", "Pd", "Pd", "Y", "Pd", "Pd", "Pd", "Pd", "Pd", "Pd", "Pd", "Pd", "Pd", "Y", "Y", "Y", "Pd", "Al", "Y", "As", "As", "As", "As", "In", "In", "In", "In", "As", "As", "As", "As", "Al", "Al", "Al", "Al", "As", "As", "As", "As", "In", "In", "In", "In", "As", "As", "As", "As", "Al", "Al", "Al", "Al", "As", "As", "As", "As", "In", "In", "In", "In", "As", "As", "As", "As", "Al", "Al", "Al", "Al", "As", "As", "As", "As", "In", "In", "In", "In", "As", "As", "As", "As", "Al", "Pd", "Al", "Y", "Y", "Y", "Pd", "Pd", "Pd", "Pd", "Pd", "Pd", "Pd", "Pd", "Pd", "Y", "Y", "Pd", "Y", "Pd", "Pd", "Pd", "Pd", "Pd", "Pd", "Y", "Y", "Y", "Pd", "Pd", "Pd", "Pd", "Pd", "Pd", "Pd", "Pd", "Pd"], "cartesian_positions_angstrom": [[-3.592, 8.574, -17.215], [1.997, 2.974, -17.142], [-2.857, 3.645, -17.135], [-5.697, 6.529, -17.119], [-0.806, 5.736, -17.046], [-0.073, 0.875, -16.986], [-1.128, 8.281, -15.835], [-3.329, 6.06, -15.812], [-0.528, 3.256, -15.594], [1.635, 5.427, -15.568], [-5.91, 8.896, -15.559], [-3.787, 10.992, -15.441], [2.013, 2.996, -14.251], [-3.31, 8.437, -14.264], [-3.111, 3.638, -14.19], [-5.402, 6.575, -14.0], [-0.015, 0.947, -13.913], [-1.434, 6.277, -13.875], [0.18, 4.476, -13.461], [-4.412, 10.098, -12.424], [-1.822, 8.375, -12.168], [2.138, 4.105, -11.852], [-1.773, 4.26, -11.841], [-6.477, 8.248, -11.789], [-1.994, 6.387, -10.338], [-2.057, 2.138, -10.283], [-6.112, 6.149, -10.184], [1.833, 2.088, -10.057], [-4.175, 10.341, -8.686], [0.024, 6.285, -8.652], [-4.044, 6.247, -8.642], [-0.146, 2.08, -8.474], [0.037, 8.325, -7.268], [-4.146, 8.306, -7.264], [-0.003, -0.059, -7.246], [-0.012, 4.229, -7.241], [-2.059, 8.32, -5.93], [-6.226, 8.299, -5.922], [2.073, 4.146, -5.913], [-2.074, 4.171, -5.896], [-2.078, 6.233, -4.298], [-6.233, 6.233, -4.298], [2.078, 2.078, -4.298], [2.078, 6.233, -4.298], [0.0, 6.233, -2.695], [-4.156, 6.233, -2.695], [-4.156, 10.389, -2.695], [0.0, 2.078, -2.695], [0.0, 8.311, -1.348], [-4.156, 8.311, -1.348], [0.0, 0.0, -1.348], [0.0, 4.156, -1.348], [-2.078, 8.311, 0.0], [-6.233, 8.311, 0.0], [2.078, 4.156, 0.0], [-2.078, 4.156, 0.0], [-2.078, 6.233, 1.603], [-6.233, 6.233, 1.603], [2.078, 2.078, 1.603], [2.078, 6.233, 1.603], [0.0, 6.233, 3.206], [-4.156, 6.233, 3.206], [-4.156, 10.389, 3.206], [0.0, 2.078, 3.206], [0.0, 8.311, 4.554], [-4.156, 8.311, 4.554], [0.0, 0.0, 4.554], [0.0, 4.156, 4.554], [-2.064, 8.286, 5.943], [-6.217, 8.342, 5.883], [2.066, 4.108, 5.882], [-2.097, 4.147, 5.916], [1.98, 6.182, 7.46], [-6.22, 6.272, 7.47], [2.043, 2.068, 7.55], [-2.041, 6.192, 7.568], [-0.12, 2.077, 9.06], [-4.099, 10.615, 9.121], [-4.164, 6.555, 9.173], [0.041, 5.89, 9.243], [-0.08, 0.192, 10.626], [-3.37, 3.366, 10.925], [-5.033, 5.069, 11.012], [-4.808, 8.762, 11.121], [-2.039, 6.124, 11.22], [0.674, 3.616, 11.224], [-2.702, 10.881, 11.439], [-5.223, 11.395, 12.662], [-7.168, 9.35, 12.701], [-2.455, 8.5, 12.827], [-1.602, 3.854, 12.89], [-4.433, 6.585, 12.942], [0.353, 5.82, 12.942], [-4.831, 9.027, 14.237], [0.769, 3.391, 14.239], [-1.308, 1.333, 14.198], [-4.106, 4.114, 14.259], [-2.048, 6.194, 14.313], [-2.76, 11.062, 14.341], [-2.384, 8.623, 15.752], [-5.158, 11.409, 15.746], [0.405, 5.847, 15.763], [-4.474, 6.542, 15.792], [-7.237, 9.322, 15.744], [-1.682, 3.756, 15.758], [-4.799, 8.96, 17.221], [0.736, 3.428, 17.224], [-2.043, 6.203, 17.249], [-6.875, 6.876, 17.268], [-1.344, 1.354, 17.191], [-4.117, 4.122, 17.22], [-4.451, 6.524, 18.753], [-7.228, 9.303, 18.666], [-1.696, 3.802, 18.698], [-2.37, 8.603, 18.74], [-5.147, 11.388, 18.67], [0.365, 5.865, 18.691]]}, "structure_relaxed_in_r2scan": {"lattice_angstrom": [[4.156, 4.156, 0.0], [-8.311, 8.311, 0.0], [-1.947, 5.284, 37.269]], "species": ["Y", "Y", "Pd", "Pd", "Y", "Pd", "Pd", "Pd", "Pd", "Pd", "Pd", "Pd", "Pd", "Pd", "Y", "Y", "Y", "Pd", "Al", "Y", "As", "As", "As", "As", "In", "In", "In", "In", "As", "As", "As", "As", "Al", "Al", "Al", "Al", "As", "As", "As", "As", "In", "In", "In", "In", "As", "As", "As", "As", "Al", "Al", "Al", "Al", "As", "As", "As", "As", "In", "In", "In", "In", "As", "As", "As", "As", "Al", "Al", "Al", "Al", "As", "As", "As", "As", "In", "In", "In", "In", "As", "As", "As", "As", "Al", "Pd", "Al", "Y", "Y", "Y", "Pd", "Pd", "Pd", "Pd", "Pd", "Pd", "Pd", "Pd", "Pd", "Y", "Y", "Pd", "Y", "Pd", "Pd", "Pd", "Pd", "Pd", "Pd", "Y", "Y", "Y", "Pd", "Pd", "Pd", "Pd", "Pd", "Pd", "Pd", "Pd", "Pd"], "cartesian_positions_angstrom": [[-3.581, 8.553, -17.204], [1.996, 2.985, -17.122], [-2.851, 3.652, -17.104], [-5.685, 6.508, -17.097], [-0.788, 5.732, -17.064], [-0.069, 0.87, -16.992], [-1.124, 8.248, -15.778], [-3.309, 6.053, -15.769], [-0.531, 3.255, -15.575], [1.636, 5.435, -15.541], [-5.904, 8.894, -15.539], [-3.809, 10.957, -15.463], [2.021, 2.979, -14.234], [-3.308, 8.434, -14.228], [-3.107, 3.652, -14.164], [-5.449, 6.576, -14.058], [-0.016, 0.908, -13.997], [-1.434, 6.292, -13.81], [0.188, 4.479, -13.506], [-4.441, 10.09, -12.396], [-1.804, 8.396, -12.142], [2.113, 4.084, -11.835], [-1.761, 4.303, -11.824], [-6.507, 8.235, -11.783], [-1.995, 6.415, -10.33], [-2.071, 2.139, -10.325], [-6.078, 6.163, -10.184], [1.804, 2.077, -10.049], [-4.178, 10.335, -8.695], [0.031, 6.294, -8.648], [-4.032, 6.26, -8.612], [-0.178, 2.074, -8.47], [0.042, 8.329, -7.266], [-4.149, 8.321, -7.257], [-0.016, -0.072, -7.257], [-0.012, 4.223, -7.254], [-2.055, 8.321, -5.919], [-6.238, 8.301, -5.915], [2.066, 4.146, -5.906], [-2.068, 4.171, -5.888], [-2.078, 6.233, -4.298], [-6.233, 6.233, -4.298], [2.078, 2.078, -4.298], [2.078, 6.233, -4.298], [0.0, 6.233, -2.695], [-4.156, 6.233, -2.695], [-4.156, 10.389, -2.695], [0.0, 2.078, -2.695], [0.0, 8.311, -1.348], [-4.156, 8.311, -1.348], [0.0, 0.0, -1.348], [0.0, 4.156, -1.348], [-2.078, 8.311, 0.0], [-6.233, 8.311, 0.0], [2.078, 4.156, 0.0], [-2.078, 4.156, 0.0], [-2.078, 6.233, 1.603], [-6.233, 6.233, 1.603], [2.078, 2.078, 1.603], [2.078, 6.233, 1.603], [0.0, 6.233, 3.206], [-4.156, 6.233, 3.206], [-4.156, 10.389, 3.206], [0.0, 2.078, 3.206], [0.0, 8.311, 4.554], [-4.156, 8.311, 4.554], [0.0, 0.0, 4.554], [0.0, 4.156, 4.554], [-2.06, 8.286, 5.931], [-6.212, 8.342, 5.878], [2.066, 4.105, 5.882], [-2.096, 4.144, 5.912], [1.982, 6.18, 7.472], [-6.207, 6.269, 7.472], [2.048, 2.061, 7.568], [-2.065, 6.195, 7.571], [-0.119, 2.059, 9.052], [-4.082, 10.631, 9.099], [-4.161, 6.559, 9.184], [0.018, 5.857, 9.217], [-0.111, 0.192, 10.673], [-3.375, 3.37, 10.865], [-5.017, 5.08, 11.061], [-4.808, 8.821, 11.149], [-2.026, 6.156, 11.242], [0.635, 3.604, 11.235], [-2.676, 10.911, 11.449], [-5.232, 11.389, 12.651], [-7.179, 9.358, 12.693], [-2.463, 8.527, 12.828], [-1.64, 3.852, 12.86], [-4.42, 6.601, 12.925], [0.376, 5.853, 12.89], [-4.838, 9.032, 14.241], [0.749, 3.407, 14.212], [-1.312, 1.332, 14.215], [-4.12, 4.114, 14.293], [-2.046, 6.195, 14.276], [-2.766, 11.074, 14.342], [-2.395, 8.623, 15.74], [-5.168, 11.405, 15.743], [0.39, 5.847, 15.741], [-4.468, 6.549, 15.776], [-7.24, 9.33, 15.743], [-1.689, 3.764, 15.742], [-4.809, 8.964, 17.217], [0.728, 3.433, 17.214], [-2.047, 6.2, 17.238], [-6.877, 6.877, 17.247], [-1.352, 1.353, 17.178], [-4.132, 4.124, 17.217], [-4.452, 6.532, 18.727], [-7.231, 9.312, 18.666], [-1.704, 3.794, 18.681], [-2.384, 8.6, 18.719], [-5.154, 11.384, 18.662], [0.356, 5.858, 18.679]]}}], "notes_on_the_results": {"notes": ["in cells 1 and 2 the two interfaces together are rich in the semiconductor's anions, as the search could choose among a face's endings and add atoms; a real contact with fewer to draw on could have another barrier", "in 1 of its 3 cells the two crystals have mixed, so the interface isn't abrupt: the barrier there is that of the mixed layer found, and not of the contact's own crystal and face, and the interface energy includes the heat of that reaction, as far as this thin cell and short search let it go", "the search could add or remove atoms at the chemical potentials given, as if from a reservoir, and the interface energy includes what that gained; had the two crystals been their only source, with pure elements left over or the alloy's proportions shifted, the same cells would give 1.10 J/m², or less if those elements reacted in turn", "along (001) this ordered alloy is a stack of pure planes, and the search tried only three of each face's four endings, so which parent compound's layer meets the contact, and a surplus of up to a plane, may come from that limit or from only a slight preference"]}, "run_times": ["structure search with the learned potential PET-MAD, 4 runs (111 to 145 atoms): 633 to 796 s each on 16 vCPUs (AMD EPYC).", "r²SCAN relaxation in our DFT code, 3 runs (117 to 145 atoms): 177 to 654 s each on 16 vCPUs (AMD EPYC).", "r²SCAN single point in our DFT code (118 atoms): 1,073 s on 16 vCPUs (Intel Xeon).", "r²SCAN single point in our DFT code (145 atoms): 155 s on 60 vCPUs (AMD EPYC).", "r²SCAN single point in our DFT code (117 atoms): 96 s on 16 vCPUs (AMD EPYC)."]}